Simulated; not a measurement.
{"formula": "BaMgAu2", "space_group": "Pnma", "property": "relaxed structure and formation energy", "method": {"name": "r²SCAN", "program": "dft", "known_error": "On alloys and other crystals with few anions or none in our tests, it missed measured formation enthalpies by 0.05 eV per atom and volumes by 1.5% on average. Its competing phases and elements may have used any of our builds. Put on one zero, their energies agreed within 0.13 meV per atom in nine of ten, but about one magnetic run in fifty ended in another state."}, "notes": ["A learned potential took the relaxation's first steps, and DFT finished it. No distortion of lower symmetry was looked for, except any that an order of spins or orbitals brings, so the crystal may be unstable against one.", "The values with spin–orbit coupling rest on a further run, with no atom moved. All the others leave it out.", "The hull is built from a list of measured and predicted phases of these elements, in the same method. Most of those were relaxed by a learned potential and then loosely by DFT, which in a few left the potential's cell as it was.", "In our tests the cohesive energies of 22 transition metals missed by 0.4 eV per atom on average, and a compound carries its elements' errors in proportion.", "The states at the Fermi level are averaged over about 0.1 eV.", "A label such as Au1 counts that element's sites, in the structure's order.", "The formation energy is relative to bcc Ba, hcp Mg and fcc Au."], "caution": "Some of these results are doubtful; see the notes after them.", "values": {"formation_energy_eV_per_atom": -0.728, "energy_above_hull_meV_per_atom": 0, "cohesive_energy_eV_per_atom": 3.38, "band_gap_eV": 0.0, "states_at_fermi_level_per_eV_per_atom": 0.5, "unenhanced_sommerfeld_coefficient_mJ_per_K2_per_mol_of_atoms": 1.18, "density_g_per_cm3": 8.68, "volume_Å3_per_atom": 26.58, "magnetic_order": "none", "formation_energy_with_spin_orbit_eV_per_atom": -0.728, "band_gap_with_spin_orbit_eV": 0.0, "states_at_fermi_level_with_spin_orbit_per_eV_per_atom": 0.5, "dimensions_of_bonding": 3, "is_polar": false, "nearest_neighbours_Å": {"Mg–Au": 2.72, "Ba–Au": 3.38}, "neighbours": {"Ba": "9 Au at 3.38 to 3.68 Å and 5 Mg (1 at 3.80, 2 at 3.85 and 2 at 3.88 Å)", "Mg": "5 Au at 2.72 to 2.81 Å, 2 Mg at 3.30 Å and 5 Ba (1 at 3.80, 2 at 3.85 and 2 at 3.88 Å)", "Au1": "2 Mg at 2.76 and 2.81 Å, 2 Au at 2.90 Å and 5 Ba (2 at 3.42, 2 at 3.44 and 1 at 3.68 Å)", "Au2": "3 Mg (1 at 2.72 and 2 at 2.79 Å), 2 Au at 2.90 Å and 4 Ba (1 at 3.38, 2 at 3.46 and 1 at 3.64 Å)"}, "lowest_mixture_of_other_formulas": [{"formula": "BaMg2Au2", "space_group": "I4/mmm", "share_of_atoms": 0.625, "formation_energy_eV_per_atom": -0.65, "structure_is_from": "OQMD"}, {"formula": "BaAu2", "space_group": "P6/mmm", "share_of_atoms": 0.375, "formation_energy_eV_per_atom": -0.816, "structure_is_from": "the Materials Project"}], "energy_above_that_mixture_meV_per_atom": -16}, "structure": {"cell": {"a": 8.15, "b": 4.612, "c": 11.316}, "sites": [["Ba", "4c", 0.1479, 0.25, 0.1362], ["Mg", "4c", 0.4764, 0.25, 0.8973], ["Au", "4c", 0.1531, 0.25, 0.8108], ["Au", "4c", 0.2112, 0.25, 0.4315]], "relaxed_in": "r²SCAN", "before_relaxation": {"source": "a guess, made by putting other elements into another crystal's structure, and relaxing or resizing it with learned potentials", "space_group": "Pnma", "cell": {"a": 8.143, "b": 4.64, "c": 11.225}, "sites": [["Ba", "4c", 0.1461, 0.25, 0.1361], ["Mg", "4c", 0.4758, 0.25, 0.8978], ["Au", "4c", 0.1521, 0.25, 0.8104], ["Au", "4c", 0.2104, 0.25, 0.4304]]}}, "notes_on_the_results": {"notes": ["Learned potentials relaxed some other structures of this formula and put them higher, and DFT didn't calculate them, so one may still be lower. The nearest is in space group R-3m, and is estimated to lie about 15 meV per atom higher.", "The relaxed crystal is itself among the listed phases, one built by analogy with a form of BaAu₂Cd.", "No lower state came from starting with parallel spins."]}, "run_times": {"relaxation_and_ground_state": ["The learned potential PET-MAD, first guess at the structure, which DFT may not use (16 atoms): 11 s on 4 vCPUs (AMD EPYC).", "r²SCAN single point, 2 runs (16 atoms): 22 s (96 k-points, light settings) and 32 s (30 k-points, spin-polarised) on 4 vCPUs (AMD EPYC).", "r²SCAN single point, 3 runs (16 atoms): from 12 s (96 k-points, spin-polarised, light settings) to 17 s (216 k-points) on 16 vCPUs (AMD EPYC), summing to 45 s.", "r²SCAN relaxation (16 atoms, 96 k-points, 4 steps): 16 s on 16 vCPUs (AMD EPYC).", "r²SCAN single point with band energies (16 atoms, 120 k-points, bands at 126 k-points): 26 s on 16 vCPUs (AMD EPYC).", "r²SCAN single point with density of states (16 atoms, 72 k-points, 576-point k-mesh for the density of states): 28 s on 16 vCPUs (AMD EPYC).", "r²SCAN+SOC single point with density of states (16 atoms, 72 k-points, 576-point k-mesh for the density of states): 99 s on 16 vCPUs (AMD EPYC).", "Together these used 61 vCPU-minutes."]}}